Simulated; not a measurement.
{"formula": "KAuGeS3", "space_group": "P2_1/c", "property": "Mössbauer parameters", "of": {"nucleus": "197Au"}, "method": {"name": "r²SCAN+rVV10", "program": "dft", "known_error": "Those of linear gold(I) were 11 to 38% too small, and those of square-planar gold(III) up to 1.9 mm/s off, most of all where the measured one is near zero."}, "notes": ["Spin–orbit coupling is left out, which can move the gradients at and beside Au. In our tests it moved some heavy elements' by next to nothing, and Bi's in Bi₂Se₃ by over half.", "The line was fitted to shifts from −1.47 to +2.45 mm/s, so one outside that range may be further off.", "The remaining notes are on the crystal's structure and ground state.", "The gap in r²SCAN+rVV10 is typically 20 to 30% too narrow, by our tests.", "With spin–orbit coupling a gap in r²SCAN+rVV10 is usually too narrow, so it needn't be nearer the real one than the gap without."], "caution": "The crystal's structure or ground state is in some doubt; see the notes after the results.", "values": {"sites": {"Au1": {"isomer_shift_mm_per_s": null, "quadrupole_splitting_mm_per_s": -5.6, "Vzz_1e21_V_per_m2": -52.7, "asymmetry": 0.11, "Vzz_axis": "towards a neighbouring S"}, "Au2": {"isomer_shift_mm_per_s": null, "quadrupole_splitting_mm_per_s": -5.41, "Vzz_1e21_V_per_m2": -50.4, "asymmetry": 0.27, "Vzz_axis": "towards a neighbouring S"}}}, "structure": {"cell": {"a": 10.616, "b": 11.01, "c": 11.653, "beta": 119.13}, "sites": [["K", "4e", 0.0887, 0.23, 0.1233], ["K", "4e", 0.3722, 0.7348, 0.7021], ["Au", "4e", 0.0123, 0.5911, 0.1396], ["Au", "4e", 0.0158, 0.583, 0.6803], ["Ge", "4e", 0.334, 0.5012, 0.4186], ["Ge", "4e", 0.3359, 0.0045, 0.4455], ["S", "4e", 0.1823, 0.5026, 0.4991], ["S", "4e", 0.2071, 0.6638, 0.8678], ["S", "4e", 0.2138, 0.1723, 0.4274], ["S", "4e", 0.2326, 0.5025, 0.2024], ["S", "4e", 0.4773, 0.0269, 0.3501], ["S", "4e", 0.499, 0.1506, 0.9916]], "relaxed_in": "r²SCAN+rVV10", "starting_structure": "a measured one from the Crystallography Open Database"}, "ground_state": {"method": "r²SCAN+rVV10", "program": "dft", "energy_above_hull_meV_per_atom": 0, "magnetic_order": "none"}, "notes_on_the_results": {"notes": ["The parameters are for atoms at rest. Velocities are for the γ ray of 77.3 keV. The splitting has the sign of eQVzz, for the ground level's tabulated quadrupole moment Q of +547 mb (Stone, IAEA, INDC(NDS)-0833, 2021). A site's number counts its element's sites in the structure's order.", "At Au1 the isomer shift comes out as +2.77 mm/s.", "At Au2 the isomer shift comes out as +2.49 mm/s.", "By Löwdin's projections in the DFT code, Au1's d orbitals hold 9.68 electrons, and dxy + dx²−y² − (dxz + dyz)/2 − dz² is +0.25, with z along the axis of Vzz; Au2's d orbitals hold 9.68 electrons, and dxy + dx²−y² − (dxz + dyz)/2 − dz² is +0.24, with z along the axis of Vzz. These counts move charge from anions to cations, so they compare only between sites with like neighbours, and to about 0.03 electron. A positive imbalance makes Vzz more positive, but uneven p orbitals, which aren't counted, often outweigh it.", "The isomer shift is against a source in Pt, from the density at the nucleus by a straight line that is fitted to the measured shifts of 12 sites. It misses those by nearly a fifth of their range, so the shift isn't given as a value.", "The remaining notes are on the crystal's structure and ground state.", "The ground state's band edges weren't searched for again with spin–orbit coupling, so its gap with that may be too wide."]}, "run_times": {"this_property": ["r²SCAN+rVV10 single point with electric field gradients (48 atoms, 32 k-points): 3.4 min on 4 vCPUs (Intel Xeon).", "r²SCAN+rVV10 single point (48 atoms, 32 k-points): 70 s on 16 vCPUs (AMD EPYC).", "Together these used 32 vCPU-minutes."]}}